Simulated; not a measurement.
{"formula": "Ag4AuGa3", "space_group": "I4/mmm", "property": "Bader charges", "method": {"name": "r²SCAN, with Bader's analysis of the density", "program": "our DFT code", "known_error": "In our tests on over 100 crystals, our DFT code's and VASP's mean charges of an element differed by 0.01 e in the median, and by about 0.3 e at most, in perchlorates, where our DFT code's match a calculation with all the electrons."}, "notes": ["Sites are numbered by element in the order of the structure's list, and are given only where an element's atoms differ by 0.05 e or more.", "A Bader charge is not an oxidation state: in a salt it's usually smaller, and in an alloy it also counts how the atoms share the space.", "Our own script averages the atoms' charges, and gives any maximum of the density on a bond between two like atoms of a non-metal or metalloid to those atoms.", "Electrons between the atoms, as in an electride, count as an atom's unless the density has a maximum there.", "The values leave out spin–orbit coupling."], "structure": {"cell": {"a": 4.012, "c": 16.86}, "sites": [["Ag", "8g", 0, 0.5, 0.1278], ["Au", "2a", 0, 0, 0], ["Ga", "2b", 0, 0, 0.5], ["Ga", "4e", 0, 0, 0.2495]], "relaxed_in": "r²SCAN", "starting_structure": "a calculated one from the Alexandria database"}, "values": {"mean_charges_e": {"Ag": -0.04, "Au": -0.56, "Ga": 0.23}, "charges_of_unlike_sites_e": {"Ga1": 0.42, "Ga2": 0.14}, "mean_basin_volumes_Å3": {"Ag": 17.1, "Au": 20.9, "Ga": 15.5}}, "ground_state": {"method": "r²SCAN", "program": "our DFT code", "energy_above_hull_meV_per_atom": 107, "magnetic_order": "none"}, "run_times": {"this_property": ["Our DFT code, r²SCAN single point with Bader charges (8 atoms, 675 k-points): 37 s on 4 vCPUs (Intel Xeon)."]}}